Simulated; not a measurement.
{"fragment": "Al(N(CH3)2)(CH3)", "formula": "AlC3H9N", "face": "Al₃Ta(110)", "about": "Part of a network of reactions for the thermal atomic layer deposition of Al3Ta on itself. The slab was cut from the crystal at rev-vdW-DF2's lattice (a = 3.846, c = 8.550 Å), and is 8.1 Å thick, with its lowest 57% of atoms held and Al outermost. In rev-vdW-DF2 it had the lowest surface energy of 23 endings of 9 low-index faces that aren't polar, each in its smallest cell, at chemical potentials midway between those of the film's equilibria with its two neighbouring solids. In rev-vdW-DF2's tests of this slab with Cl, CO and an adatom, a finer k-mesh than the energies' moved an energy of adsorption by up to 0.01 eV (0.7%), a wider cell (where the site was the same) by 0.01 eV (0.6%), and more held layers by 0.04 eV (2.3%), where the percentages are of those energies' mean size.", "method": "Plane-wave PAW DFT. rev-vdW-DF2 made the structures and vibrations, from starts that learned potentials proposed, and r²SCAN+rVV10, optB88-vdW and RPBE are single points on those structures. optB88-vdW is close kin to rev-vdW-DF2, so their agreement shows little, and RPBE has no dispersion, so it binds large fragments too weakly. A star marks what is adsorbed. Each fragment is alone in its cell on a clean face, where a film that grows is crowded and rough. Energies are electronic, with no zero-point energy unless they say so. The slab is Al66Ta18, with its lowest 48 atoms held, in a cell of 1.40 nm² by 25 Å, with a dipole correction. Its k-mesh is 2×2 shifted for structures and 3×3 for energies, which are extrapolated from a Gaussian smearing of 0.2 eV. Each energy had a search for lower electronic states. rev-vdW-DF2's also tested for a magnet, and the other methods have spin only where it found one. Free molecules and solids were relaxed in rev-vdW-DF2 too, in cells and meshes of their own, and each method has one cutoff for them and the slab. Atoms count as bonded within 1.22 times the sum of their covalent radii plus 0.1 Å, and hollows of different stacking aren't told apart. Wavenumbers are with the slab held still, so by the reduced mass the stretch of a bond to one of its atoms is too low, by up to about half where that atom is much the lighter.", "search": "The learned potential PET-MAD relaxed 112 starts, which were made by docking it at random sites. It then tried 96 changes to the lowest. Another learned potential relaxed 144 more starts. DFT relaxed 2 of the proposed structures.", "known_errors": ["Against 9 binding energies of H, O and small molecules on Ru, Rh and Ir, derived from measurements, the mean absolute error was 0.33 eV (29% of the mean size) in rev-vdW-DF2, 0.49 (43%) in r²SCAN+rVV10, 0.33 (29%) in optB88-vdW and 0.29 (25%) in RPBE. In rev-vdW-DF2, all of them were too strong. RPBE's error is mostly that of NH₃ and two alkanes, which it binds too weakly or not at all. In rev-vdW-DF2, 7 differences between them of over 0.2 eV (0.61 on average) were 25% off, and 100% had the right sign. So rev-vdW-DF2 missed our pass mark (0.2 eV and 25%, with differences under 50% off and 85% right in sign). Trends between faces are barely tested. No measured case had a halogen, a precursor or a large ligand, or was on Mo or a compound.", "In all 26 whole reactions that were checked against tabulated enthalpies (of metal halides, carbonyls and RuO₄), all four methods put the way from the gaseous precursor to the film too far uphill, by a mean 1.6 to 1.9 eV a molecule (47% to 57% of the mean size). Their spread doesn't show this error, and how it's shared among the steps is unknown.", "A random 75 early fragments were searched again, about three times as hard and from another seed. In rev-vdW-DF2 that found a state over 0.1 eV lower (3% of a mean formation energy) in 6 of them, by at most 0.8 eV. The larger ones among them had had about 50 to 65 starts on PET-MAD, where later ones have 112."], "first_starts_that_became_something_else_on_PET-MAD": {"Al(N(CH3)2)* + CH3*": 1}, "formation_energy_eV": {"reaction": "Al(solid) + 3 CH4(g) + NH3(g) → Al(N(CH3)2)(CH3)* + 3 H2(g)", "rev-vdW-DF2": 0.72, "r²SCAN+rVV10": 0.9, "optB88-vdW": 0.54, "RPBE": 2.07, "range": "1.53 eV, 145% of their mean size (0.36 eV without RPBE)", "signs": "agree"}, "in_rev-vdW-DF2": {"bonded": "Al to 4 Al and 1 Ta; N to 1 Al", "bonds_to_the_slab_Å": {"Al1–Ta(s)": [2.72], "Al1–Al(s)": [2.81, 2.81, 3.11, 3.17], "N10–Al(s)": [2.01]}, "own_bonds_Å": {"Al1–C2": 1.98, "Al1–N10": 1.99, "C6–N10": 1.48, "N10–C11": 1.48}, "bader_charge_e": "not given, as its basins were doubtful", "work_function_eV": {"clean": 4.01, "with_it": 3.65}, "d_band_centre_of_the_bonded_atoms_when_clean_eV": 0.47, "largest_move_of_a_slab_atom_Å": 0.17, "poses_and_their_eV_above_it_on_the_structures_mesh": [["Al to 4 Al and 1 Ta; N to 1 Al", 0.0], ["Al to 5 Al; N to 1 Al", 0.57]], "structure_Å": "Al1 0.00 0.00 1.48; C2 -0.92 0.69 3.08; H3 -1.11 -0.10 3.83; H4 -1.90 1.14 2.83; H5 -0.32 1.47 3.58; C6 2.51 -0.77 2.70; H7 2.93 0.04 2.07; H8 3.31 -1.53 2.85; H9 2.26 -0.35 3.69; N10 1.32 -1.37 2.06; C11 0.78 -2.43 2.94; H12 -0.14 -2.85 2.50; H13 0.55 -2.03 3.94; H14 1.52 -3.25 3.05; Ta(s) 0.09 0.23 -1.23; Al(s) 1.54 -1.94 0.15; Al(s) -1.28 2.40 -0.04; Al(s) -1.32 -1.95 -0.06; Al(s) 1.48 2.38 0.00"}, "run_times": ["a search for a fragment's poses with the learned potential PET-MAD (98 atoms): 984 s on 16 vCPUs (Intel Xeon).", "relaxations with a learned potential, and not DFT (98 atoms): 31 s on one shared H100.", "rev-vdW-DF2 relaxation of a slab, 3 runs (84 to 98 atoms): 35 to 166 s each on 16 vCPUs (AMD EPYC).", "rev-vdW-DF2 single point on a slab, with a search for lower electronic states, 3 runs (84 to 98 atoms): 18 to 339 s each on 16 vCPUs (AMD EPYC, Intel Xeon).", "r²SCAN+rVV10 single point on a slab, with a search for lower electronic states, 2 runs (84 to 98 atoms): 126 to 163 s each on 16 vCPUs (AMD EPYC).", "optB88-vdW single point on a slab, with a search for lower electronic states, 2 runs (84 to 98 atoms): 29 to 156 s each on 16 vCPUs (AMD EPYC, Intel Xeon).", "RPBE single point on a slab, with a search for lower electronic states, 2 runs (84 to 98 atoms): 28 to 40 s each on 16 vCPUs (AMD EPYC).", "rev-vdW-DF2 force constants of an adsorbate by finite differences in the DFT code, 3 runs (98 atoms): 343 to 739 s each on 16 vCPUs (AMD EPYC, Intel Xeon)."]}